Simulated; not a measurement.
{"formula": "AgMnTe2", "space_group": "Ibam", "property": "Bader charges", "method": {"name": "r²SCAN+rVV10, with Bader's analysis of the density", "program": "our DFT code", "known_error": "In our tests on over 100 crystals, our DFT code's and VASP's mean charges of an element differed by 0.01 e in the median, and by about 0.3 e at most, in perchlorates, where our DFT code's match a calculation with all the electrons."}, "notes": ["A Bader charge is not an oxidation state: in a salt it's usually smaller, and in an alloy it also counts how the atoms share the space.", "Our own script averages the atoms' charges, and gives any maximum of the density on a bond between two like atoms of a non-metal or metalloid to those atoms.", "Electrons between the atoms, as in an electride, count as an atom's unless the density has a maximum there.", "The values leave out spin–orbit coupling.", "The remaining notes are on the crystal's structure and ground state.", "r²SCAN+rVV10 can give a metal moments that are too large, or that the real one lacks, and can choose the wrong order."], "values": {"mean_charges_e": {"Ag": 0.08, "Mn": 0.86, "Te": -0.47}, "mean_basin_volumes_Å3": {"Ag": 21.7, "Mn": 14.3, "Te": 37.0}}, "structure": {"cell": {"a": 6.003, "b": 11.981, "c": 6.111}, "sites": [["Ag", "4a", 0, 0, 0.25], ["Mn", "4b", 0.5, 0, 0.25], ["Te", "8j", 0.2244, 0.355, 0]], "relaxed_in": "r²SCAN+rVV10", "starting_structure": "a calculated one from the Alexandria database"}, "ground_state": {"method": "r²SCAN+rVV10", "program": "our DFT code", "energy_above_hull_meV_per_atom": 75, "magnetic_order": "ferromagnetic"}, "run_times": {"this_property": ["Our DFT code, r²SCAN+rVV10 single point with Bader charges (8 atoms, 432 k-points, spin-polarised): 47 s on 16 vCPUs (Intel Xeon)."]}}